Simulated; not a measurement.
{"formula": "MgSnO3", "space_group": "R3c", "property": "Seebeck coefficient against doping and temperature", "of": {"carriers": "holes"}, "method": {"name": "Boltzmann equation at a constant relaxation time, on r²SCAN's bands with spin–orbit coupling", "program": "The DFT code and BoltzTraP2 26.3.1"}, "notes": ["BoltzTraP2 interpolated the bands from 140 k-points that symmetry leaves distinct, and misses further points near the edges by about 2 meV.", "Each mass is that of one parabolic band with as many holes and the same conductivity or Seebeck coefficient.", "The values without an axis are for grains of all orientations side by side.", "While one sign of carrier conducts, the coefficient depends on how the relaxation time changes with energy, and not on its length. The second set of values has scattering in proportion to the density of states, which in doped crystals missed measurements by more, nearly always falling short, and sometimes had the wrong sign.", "Doping only moves the Fermi level in the static crystal's bands, which is crude at 10²¹ per cm³. Phonon drag and polarons are left out, and whether the crystal can be so doped or so heated isn't calculated.", "The remaining notes are on the crystal's structure and ground state.", "The gap in r²SCAN is typically 20 to 30% too narrow, by our tests."], "caution": "Some of these results are doubtful; see the notes after them.", "values": {"net_doping_per_cm3": [1e+18, 1e+19, 1e+20, 1e+21], "seebeck_coefficient_microvolt_per_K": {"300 K": [764, 565, 368, 182], "600 K": [850, 652, 454, 259], "900 K": [893, 694, 496, 299]}, "seebeck_coefficient_with_scattering_by_density_of_states_microvolt_per_K": {"300 K": [700, 502, 305, 122], "600 K": [795, 597, 399, 206], "900 K": [849, 650, 452, 257]}, "seebeck_coefficient_by_axis_microvolt_per_K": {"a": {"300 K": [751, 553, 356, 169], "600 K": [840, 641, 443, 249], "900 K": [887, 689, 490, 294]}, "c": {"300 K": [787, 589, 392, 204], "600 K": [866, 668, 470, 274], "900 K": [900, 702, 504, 306]}}, "conductivity_over_relaxation_time_1e18_per_ohm_m_s": {"300 K": [0.0095, 0.095, 0.94, 8.6], "600 K": [0.0065, 0.065, 0.65, 6.2], "900 K": [0.0049, 0.049, 0.49, 4.7]}, "conductivity_over_relaxation_time_by_axis_1e18_per_ohm_m_s": {"a": {"300 K": [0.0094, 0.094, 0.93, 8.1], "600 K": [0.0058, 0.058, 0.58, 5.4], "900 K": [0.0042, 0.042, 0.42, 4.0]}, "c": {"300 K": [0.0098, 0.098, 0.98, 9.5], "600 K": [0.0079, 0.079, 0.79, 7.7], "900 K": [0.0063, 0.063, 0.63, 6.1]}}, "fermi_level_below_the_valence_band_top_eV": {"300 K": [-0.17, -0.11, -0.05, 0.02], "600 K": [-0.4, -0.28, -0.16, -0.04], "900 K": [-0.66, -0.48, -0.3, -0.12]}, "conductivity_mass_in_electron_masses": {"300 K": [3.0, 3.0, 3.0, 3.3], "600 K": [4.3, 4.3, 4.4, 4.6], "900 K": [5.8, 5.8, 5.8, 6.0]}, "seebeck_mass_in_electron_masses": {"300 K": [8.1, 8.1, 8.1, 8.2], "600 K": [7.9, 7.9, 7.9, 7.9], "900 K": [7.3, 7.3, 7.3, 7.3]}, "highest_power_factor_over_relaxation_time_1e10_W_per_m_K2_s": {"300 K": 28, "600 K": 41, "900 K": 42}, "doping_at_that_power_factor_per_cm3": {"300 K": 1e+21, "600 K": 1e+21, "900 K": 1e+21}, "seebeck_coefficient_at_that_power_factor_microvolt_per_K": {"300 K": 182, "600 K": 259, "900 K": 299}, "gap_of_these_bands_eV": 3.19}, "structure": {"cell": {"a": 5.238, "c": 14.04}, "sites": [["Mg", "6a", 0, 0, 0], ["Sn", "6a", 0, 0, 0.2091], ["O", "18b", 0.0355, 0.3635, 0.2741]], "relaxed_in": "r²SCAN", "starting_structure": "a calculated one from the Alexandria database"}, "ground_state": {"method": "r²SCAN", "program": "dft", "energy_above_hull_meV_per_atom": 6, "magnetic_order": "none"}, "notes_on_the_results": {"notes": ["The bands have a gap of 3.19 eV, against a gap of 3.18 eV without spin–orbit coupling.", "Within 0.3 eV of their top, the valence bands have maxima at a point near k = (0.17, 0.17, 0) (6 valleys), at the zone-boundary point k = (0, 0.5, 1) (3 valleys, 0.08 eV lower), at the zone-boundary point k = (0, 0, 1.5) (one valley, 0.24 eV lower) and at the zone-boundary point k = (0, 0, 1.5) (one valley, 0.26 eV lower). Here k is in the reciprocal axes of the conventional cell. Valleys with a barrier of under 15 meV between them count as one.", "The highest power factor is sought among the dopings of 10¹⁷ to 10²¹ per cm³ that give the coefficient the carriers' own sign, and leave the Fermi level within 0.5 eV of the gap. At 300, 600 and 900 K it is still rising at one of those limits."], "on_the_method": {"known_error": "In our only tests with gaps over 1 eV in r²SCAN, on three oxides and TiCoSb, whose gaps reach 2.2 eV, it fell short of all 14 measured coefficients, typically by a third."}}, "run_times": {"this_property": ["r²SCAN+SOC single point with band energies, 3 runs (10 atoms, 108 k-points): from 9 s (bands at 22 k-points) to 19 s (bands at 110 k-points) on 16 vCPUs (AMD EPYC), summing to 41 s.", "BoltzTraP2, band interpolation and Boltzmann transport (10 atoms, 20 bands, 140 irreducible k-points): 17 s on 4 vCPUs (Intel Xeon).", "BoltzTraP2, band interpolation and search for valleys (10 atoms, 20 bands, 140 irreducible k-points): 4 s on 4 vCPUs (Intel Xeon).", "Together these used 12 vCPU-minutes."]}}